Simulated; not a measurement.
{"formula": "Ag3Ge5P6", "space_group": "I-43m", "property": "piezoelectric response", "method": {"name": "r²SCAN, from the Berry phases and stresses of strained cells, the Born charges and the vibrations at Γ, at 0 K", "program": "dft", "known_error": "In our tests of r²SCAN on three crystals like wurtzite, d₃₃ was 2 to 20% from the measured one, and a soft crystal's coefficients, or those whose electrons' and atoms' parts largely cancel, can be much further off."}, "notes": ["The coefficients are the independent ones of one domain, in Voigt's notation, with x along a and y in the plane of a and b. e is for a held strain, and d for a free crystal."], "caution": "Some of these results are doubtful; see the notes after them.", "structure": {"cell": {"a": 10.358}, "sites": [["Ag", "12e", 0.1951, 0, 0], ["Ge", "8c", 0.2123, 0.2123, 0.2123], ["Ge", "12d", 0.25, 0.5, 0], ["P", "24g", 0.1284, 0.1284, 0.6391]], "relaxed_in": "r²SCAN", "starting_structure": "a measured one from the Crystallography Open Database"}, "values": {"largest_longitudinal_e_C_per_m2": 0.13, "largest_longitudinal_d_pC_per_N": 1.3, "largest_shear_d_pC_per_N": 2.2, "size_of_hydrostatic_d_pC_per_N": 0.0, "largest_longitudinal_g_mV_m_per_N": 7.9, "largest_thickness_coupling_k2_percent": 0.1, "largest_shear_thickness_coupling_k2_percent": 0.2, "largest_clamped_film_e31f_C_per_m2": 0.12, "largest_harvesting_figure_GPa": 0.1, "e_C_per_m2": {"e14": -0.12}, "d_pC_per_N": {"d14": -2.2}, "elastic_constants_GPa": {"C11": 110, "C12": 55.3, "C44": 53.1}}, "ground_state": {"method": "r²SCAN", "program": "dft", "energy_above_hull_meV_per_atom": 0, "magnetic_order": "none"}, "notes_on_the_results": {"notes": ["The longitudinal e is largest in size along [111], at −0.13 C/m². Of that, +0.41 comes from the electrons with the atoms held, and −0.54 from the atoms' shifts.", "A plate's most nearly longitudinal thickness vibration has a coupling k² of up to 0.1%, with the plate's normal along [111]. Along it, the static permittivity with the cell held is 18.1, and the stiffness against stretching is 144 GPa. A shear thickness vibration's k² is up to 0.2%, with the normal along [110]. Its motion is along (x, y, z) = (0.00, 0.00, 1.00), with an e of 0.12 C/m² in size and a stiffness at zero field of 53.1 GPa. The static permittivity along that normal is 18.1.", "In a film that its substrate holds in the plane, the transverse coefficient e₃₁,f, which is the charge on its faces for a stretch in the plane, is up to 0.12 C/m² in size, with the film's normal along [001]. With that normal, e₃₁,f is −0.12 C/m² for a stretch along (x, y, z) = (0.71, 0.71, 0.00), against +0.12 for one across that. Of the −0.12, +0.36 comes from the electrons with the atoms held, and −0.48 from the atoms' shifts. The harvesting figure e₃₁,f²/ε is up to 0.1 GPa, with the normal along [001], where the film's relative permittivity is 18.1.", "In size, the largest longitudinal d is 1.3 pC/N, along [111]. The largest voltage coefficient g of a plate with electrodes on its faces, which is d over the free crystal's permittivity, both along its normal, is 7.9 mV m/N, along [111]. The largest shear coefficient of any cut is 2.2 pC/N in size, with the field along [001], and the shear in the plane normal to the field. The crystal isn't polar, so an equal pressure on all sides gives no polarisation.", "The electrons' and the atoms' parts largely cancel, so e and the figures that follow from it are rough.", "The lowest vibration at Γ, at 19 cm⁻¹, is too near zero to tell whether the crystal would distort.", "The remaining notes are on the crystal's structure and ground state.", "At its size, the gap in r²SCAN is typically 20 to 40% too narrow, by our tests, and can be under half the real one."]}, "run_times": {"this_property": ["r²SCAN DFPT Γ-point phonons, permittivity and Born charges with their ground state (28 atoms, 5×5×5 k-mesh, further k-points of its own for the field's response): 9.4 min on 16 vCPUs (AMD EPYC).", "r²SCAN single point with Berry-phase polarisation, 3 runs (28 atoms, 5×5×5 k-mesh): 1.8 to 2.8 min each on 16 vCPUs (AMD EPYC), summing to 7.3 min.", "Together these used 4.5 vCPU-hours."]}}